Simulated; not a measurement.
{"formula": "AgCuIn2Sn2S8", "space_group": "Imm2", "property": "band gap under pressure", "method": {"name": "r²SCAN, from cells of slightly less and more volume with the shape and atoms relaxed, at 0 K", "program": "dft", "known_error": "In our tests of r²SCAN on nine mostly stiff crystals without moments, the gap's dE/d ln V was on average 1.0 eV from the measured one and its dE/dP 7 meV per GPa, though a soft crystal's error per GPa can be many times that."}, "notes": ["The slopes leave out spin–orbit coupling, which can change them.", "The remaining notes are on the crystal's structure and ground state.", "r²SCAN puts Cu's and Ag's filled d levels too high, so such a compound's gap is typically 0.6 to 1.1 eV too narrow, and can close."], "structure": {"cell": {"a": 7.56, "b": 7.547, "c": 10.67}, "sites": [["Ag", "2a", 0, 0, 0], ["Cu", "2b", 0, 0.5, 0.2332], ["In", "4d", 0, 0.2488, 0.6172], ["Sn", "4c", 0.25, 0, 0.3679], ["S", "4c", 0.2437, 0, 0.6101], ["S", "4c", 0.267, 0, 0.1305], ["S", "4d", 0, 0.2427, 0.3669], ["S", "4d", 0, 0.2672, 0.8636]], "relaxed_in": "r²SCAN", "starting_structure": "a calculated one from the Materials Project"}, "values": {"gap_slope_with_pressure_meV_per_GPa": 52.1, "gap_slope_with_log_volume_eV": -3.84, "least_direct_gap_slope_with_log_volume_eV": -4.08, "hydrostatic_bulk_modulus_GPa": 73.7}, "ground_state": {"method": "r²SCAN", "program": "dft", "energy_above_hull_meV_per_atom": 9, "band_gap_eV": 0.76, "band_gap_with_spin_orbit_eV": 0.75, "magnetic_order": "none"}, "notes_on_the_results": {"notes": ["With 2% less and more volume (steps of 0.02 in ln V), and the shape and atoms relaxed, the pressure changes by +1.55 and −1.40 GPa, which is a bulk modulus of 73.7 GPa. Each 1% of volume changes a by 0.31%, b by 0.37% and c by 0.32%.", "The r²SCAN gap changes by +74 meV when squeezed and by −80 meV when stretched, so dE/d ln V is −3.84 eV and dE/dP is 52.1 meV per GPa.", "The least direct gap changes by +82 meV when squeezed and by −82 meV when stretched, so its dE/d ln V is −4.08 eV and its dE/dP is 55.5 meV per GPa."]}, "run_times": {"this_property": ["r²SCAN relaxation in a fixed cell, 6 runs (14 atoms, 5×5×5 k-mesh): from 13 s (2 steps) to 26 s (4 steps) on 16 vCPUs (AMD EPYC), summing to 1.9 min.", "r²SCAN single point with band energies, 2 runs (14 atoms): 19 s (4×4×4 k-mesh, bands at 20 k-points) and 38 s (72 k-points, bands at 39 k-points) on 4 vCPUs (AMD EPYC).", "r²SCAN single point with band energies (14 atoms, 72 k-points, bands at 39 k-points): 12 s on 16 vCPUs (AMD EPYC).", "Together these used 38 vCPU-minutes."]}}